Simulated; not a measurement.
{"formula": "FeWO4", "space_group": "P2/c", "property": "relaxed structure and ground state", "method": {"name": "HSEsol", "program": "dft", "in_general": "The crystal is relaxed with density functional theory in a plane-wave PAW code, using HSEsol, a hybrid of PBEsol with a quarter of exact exchange at short range, with spin. DFT starts from a learned potential's guess (PET-MAD or PET-OMat) where that lies near the starting structure, and from the starting structure too where the guess goes far. A few collinear magnetic orders are tried wherever a moment survives, and the relaxation keeps the starting symmetry unless such an order lowers it. All this is at 0 K, for perfectly ordered crystals, without zero-point energy, spin–orbit coupling, a Hubbard U or long-range dispersion forces. Here r²SCAN relaxes each crystal first and searches its magnetic orders. HSEsol then relaxes it again on a coarser k-mesh, and its energy is corrected to the usual mesh by the change that r²SCAN shows between the two. In HSE06, where we tested it, that leaves an error of about 2 meV per atom in an insulator, and up to 20 in a metal. Where both functionals give a crystal no moments and a gap of over 0.15 eV, and r²SCAN shows that the coarser mesh displaces its structure, that is corrected in the same way.", "caveats": ["HSEsol keeps HSE06's screening length, which HSE06's authors chose partly by its agreement with 13 solids' measured band gaps, and this crystal may have been among them."]}, "values": {"volume_Å3_per_atom": 10.89, "density_g_per_cm3": 7.71, "formation_energy_eV_per_atom": -2.046, "band_gap_eV": 2.11, "least_direct_gap_eV": 2.19, "magnetic_order": "antiferromagnetic", "net_spin_moment_μB_per_formula_unit": 0.0, "largest_atomic_spin_moment_μB": 3.41}, "structure": {"cell": {"a": 4.692, "b": 5.672, "c": 4.912, "beta": 89.6}, "sites": [["Fe", "2e", 0, 0.1684, 0.25], ["W", "2f", 0.5, 0.68, 0.25], ["O", "4g", 0.246, 0.1251, 0.6048], ["O", "4g", 0.286, 0.3939, 0.0677]], "relaxed_in": "HSEsol", "starting_structure": "a measured one from the Crystallography Open Database", "before_relaxation": {"space_group": "P2/c", "cell": {"a": 4.73, "b": 5.703, "c": 4.952, "beta": 90}, "sites": [["Fe", "2e", 0, 0.1744, 0.25], ["W", "2f", 0.5, 0.6799, 0.25], ["O", "4g", 0.2462, 0.1256, 0.6096], ["O", "4g", 0.2841, 0.395, 0.066]]}}, "measured": ["Measured at an unlisted temperature: a = 4.730 Å, b = 5.703 Å, c = 4.952 Å and β = 90.00° (Zeitschrift für Kristallographie 124, 192, 1967; COD 9008124). The relaxed volume is 2.1% smaller. In the measured cell, the relaxed fractional coordinates put every atom within 0.04 Å of its measured place."], "notes_on_the_results": {"notes": ["Relaxed FeWO₄: space group P2/c, 12 atoms in the primitive cell, 10.89 Å³ per atom, 7.71 g/cm³", "Neighbours: Fe has 6 O (2 at 2.05, 2 at 2.11 and 2 at 2.15 Å) [FeO₆ octahedron, angles 78 to 103°]. W has 6 O (2 at 1.78, 2 at 1.90 and 2 at 2.11 Å) [WO₆ octahedron, uneven bonds, angles 74 to 103°]. O1 has 1 W at 1.78 Å and 2 Fe at 2.11 and 2.15 Å. O2 has 2 W at 1.90 and 2.11 Å and 1 Fe at 2.05 Å. The shortest Fe–Fe distance is 3.11 Å, W–W 3.19 Å and Fe–W 3.49 Å.", "Formation energy: −2.046 eV per atom, from ferromagnetic bcc Fe (space group Im-3m), bcc W (space group Im-3m) and O₂ molecules.", "Magnetism: antiferromagnetic, with no net moment. Spins are opposed in half of the Fe–Fe pairs at 3.11 Å and in half at 4.49 Å. The spins form (101) layers 1.7 Å apart, two up and two down. The moments within atomic spheres, whose radii are about 0.4 of each atom's shortest bond and so grow with it, are Fe ±3.41 μB. r²SCAN searched the magnetic orders from 13 collinear starts, and its best with opposed spins was then relaxed in HSEsol, as were parallel spins. In HSEsol it lies 10.2 meV per Fe below them. In r²SCAN itself, the best order with opposed spins lies 14.1 meV per Fe below parallel spins. The parallel state has little or no gap there.", "This order strains the crystal by up to 1.5% and shifts atoms by up to 0.04 Å, which is averaged out in the structure above. Before that averaging, Fe has 6 O at 2.02 to 2.19 Å.", "r²SCAN had relaxed the crystal to 11.02 Å³ per atom.", "Band gap (HSEsol): 2.11 eV, indirect. The least direct gap is 2.19 eV. That is in the zone of the magnetic cell, which is twice as large as the crystal's primitive cell and folds its bands. On this structure r²SCAN's gap is 0.58 eV, and its least direct gap is 0.65 eV."]}, "run_times": {"this_calculation": ["r²SCAN single point, 8 runs (12 atoms): from 12 s (150 k-points, light settings) to 65 s (150 k-points, spin-polarised, light settings) on 4 vCPUs (Intel Xeon), summing to 5.9 min.", "r²SCAN single point, 21 runs (spin-polarised): from 8 s (24 atoms, 72 k-points, light settings) to 3.2 min (24 atoms, 360 k-points) on 16 vCPUs, summing to 12 min.", "r²SCAN relaxation, 8 runs (spin-polarised): from 44 s (24 atoms, 144 k-points, 2 steps) to 6.9 min (24 atoms, 160 k-points, 12 steps) on 16 vCPUs (AMD EPYC), summing to 29 min.", "HSEsol single point, 4 runs (24 atoms, 32 k-points, spin-polarised): 15 to 21 min each on 16 vCPUs, summing to 72 min.", "PBEsol+U single point, 4 runs (24 atoms, 12 k-points, spin-polarised): 23 to 49 s each on 4 vCPUs (Intel Xeon), summing to 2.2 min.", "PBEsol+U search for the lowest filling of the orbitals, 2 runs (24 atoms, 12 k-points, spin-polarised, light settings): 2.4 to 7.2 min each on 4 vCPUs (Intel Xeon).", "HSEsol relaxation, 2 runs (24 atoms, 32 k-points, spin-polarised): 58 min (7 steps) and 1.7 h (8 steps) on 16 vCPUs (AMD EPYC).", "r²SCAN single point with band energies, 2 runs (24 atoms, 160 k-points, spin-polarised): 42 s (bands at 46 k-points) and 78 s (bands at 221 k-points) on 16 vCPUs (AMD EPYC).", "HSEsol single point with band energies (24 atoms, 36 k-points, bands at 5 k-points, spin-polarised): 12 min on 16 vCPUs (AMD EPYC).", "Together these used 77 vCPU-hours."]}}